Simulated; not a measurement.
{"formula": "BaVO2(AsO4)", "space_group": "P2_1/c", "property": "lattice thermal conductivity", "of": {"temperature_K": 300}, "method": {"name": "the phonons' Boltzmann equation with three-phonon, four-phonon and isotope scattering, and wave-like tunnelling between branches, on forces from r²SCAN", "program": "The DFT code, phono3py 4.13 and FourPhonon 1.3, with our own scripts for the force constants", "known_error": "In our test of r²SCAN near 300 K on 44 crystals that are bonded in three dimensions, it lay typically 13% above single crystals' measured values and 50% above polycrystals', and one in ten was off by a factor of 2."}, "notes": ["The crystal is taken as perfectly ordered, and any mixing of its elements on one kind of site, as in a solid solution, would usually lower the conductivity, and greatly if their masses differ widely.", "The conductivity is a mean over directions, for the perfect lattice as it is at 0 K, whether or not that survives to this temperature.", "The force constants were fitted to the forces in 70 randomly displaced supercells, with Born charges found by perturbation theory with r²SCAN.", "The strongest bonds set the cubic forces' share, which says little of a loosely held atom.", "The carriers' medians are weighted by the heat that each mode carries, and that of the free path needn't be the product of the other two. These medians follow whichever modes still carry the heat, so more scattering can raise them.", "Branches are counted from the lowest at each wavevector.", "The phonons' mesh has 175 wavevectors, and a listed mode's share of the heat is that of all its equivalent wavevectors together. The modes nearest Γ also stand for the longer waves that the mesh misses, so their shares, and those of the lowest frequencies, depend on the mesh.", "Tunnelling between branches is in the conductivity, and is left out of the shares of the heat and of the medians.", "Wavevectors q are in the reciprocal axes of the conventional cell.", "The remaining notes are on the crystal's structure and ground state.", "In our tests on thirteen oxides of pentavalent V, the gap in r²SCAN was from 13% narrower than the measured one to 30% wider, and more often wider."], "values": {"conductivity_W_per_m_K": 1.7, "conductivity_by_axis_W_per_m_K": {"a": 1.2, "b": 1.7, "c": 2.1}, "isotopically_pure_conductivity_W_per_m_K": 1.7, "conductivity_in_100_nm_grains_W_per_m_K": 1.4, "conductivity_by_axis_within_one_100_nm_grain_W_per_m_K": {"a": 0.95, "b": 1.5, "c": 1.6}, "frequency_below_which_heat_is_carried_in_100_nm_grains_cm-1": {"50%": 47, "90%": 210}, "percent_of_heat_by_the_lowest_three_branches_in_100_nm_grains": 61, "lattice_thermal_diffusivity_mm2_per_s": 0.79, "isochoric_heat_capacity_MJ_per_m3_K": 2.1, "heat_carriers": {"median_free_path_nm": 19, "median_speed_km_per_s": 2.3, "median_lifetime_ps": 7.2, "percent_of_heat_capacity_that_carries_half_the_heat": 0.62}, "frequency_below_which_heat_is_carried_cm-1": {"50%": 41, "90%": 152}, "percent_of_heat_by_frequency_cm-1": {"0 to 50": 64, "50 to 100": 22, "100 to 150": 4, "150 to 200": 2, "200 to 250": 2, "250 to 300": 1, "300 to 350": 1, "over 350": 4}, "percent_of_heat_by_branch": {"1": 27, "2": 22, "3": 20, "4": 4, "5": 4, "6": 2, "7 to 108": 21}, "modes_that_carry_the_most_heat": [{"branch": 3, "at": "q = (0, 0, 1/5)", "equivalent_wavevectors": 2, "frequency_cm-1": 38, "speed_km_per_s": 4.9, "lifetime_ps": 18, "percent_of_heat": 5.5}, {"branch": 3, "at": "q = (1/7, 0, 0)", "equivalent_wavevectors": 2, "frequency_cm-1": 31, "speed_km_per_s": 3.5, "lifetime_ps": 20, "percent_of_heat": 3.6}, {"branch": 1, "at": "q = (0, 0, 1/5)", "equivalent_wavevectors": 2, "frequency_cm-1": 22, "speed_km_per_s": 2.9, "lifetime_ps": 27, "percent_of_heat": 3.0}, {"branch": 2, "at": "q = (0, 1/5, 0)", "equivalent_wavevectors": 2, "frequency_cm-1": 19, "speed_km_per_s": 2.8, "lifetime_ps": 30, "percent_of_heat": 2.5}, {"branch": 3, "at": "q = (0, 1/5, 0)", "equivalent_wavevectors": 2, "frequency_cm-1": 35, "speed_km_per_s": 5.1, "lifetime_ps": 9.2, "percent_of_heat": 2.5}, {"branch": 2, "at": "q = (0, 1/5, 1/5)", "equivalent_wavevectors": 4, "frequency_cm-1": 30, "speed_km_per_s": 3.0, "lifetime_ps": 13, "percent_of_heat": 2.4}, {"branch": 1, "at": "q = (1/7, 1/5, 0)", "equivalent_wavevectors": 4, "frequency_cm-1": 26, "speed_km_per_s": 2.3, "lifetime_ps": 19, "percent_of_heat": 2.3}, {"branch": 1, "at": "q = (1/7, 0, −1/5)", "equivalent_wavevectors": 2, "frequency_cm-1": 23, "speed_km_per_s": 2.0, "lifetime_ps": 44, "percent_of_heat": 2.1}], "heat_capacity_weighted_anharmonic_linewidth_percent_of_frequency": 2.9, "cubic_forces_at_classical_thermal_displacements_percent_of_harmonic": 15, "four_phonon_percent_of_heat_carrying_phonons_scattering": 14, "tunnelling_percent_of_conductivity": 20}, "structure": {"cell": {"a": 5.743, "b": 10.223, "c": 8.913, "beta": 90.78}, "sites": [["Ba", "4e", 0.1443, 0.1947, 0.0869], ["V", "4e", 0.3465, 0.5908, 0.0862], ["As", "4e", 0.3461, 0.6148, 0.7198], ["O", "4e", 0.1037, 0.6381, 0.1602], ["O", "4e", 0.1063, 0.5786, 0.6229], ["O", "4e", 0.2857, 0.6761, 0.8941], ["O", "4e", 0.3092, 0.0621, 0.5225], ["O", "4e", 0.4759, 0.2273, 0.8586], ["O", "4e", 0.4876, 0.0326, 0.2345]], "relaxed_in": "r²SCAN", "starting_structure": "a calculated one from the Materials Project"}, "ground_state": {"method": "r²SCAN", "program": "dft", "energy_above_hull_meV_per_atom": 0, "magnetic_order": "none"}, "notes_on_the_results": {"notes": ["The conductivity would be 15% higher without four-phonon scattering, and unchanged in the relaxation-time approximation.", "Our own correction for the longest sound waves, which phono3py's mesh samples poorly, gives 15% of the conductivity.", "The grains' walls are taken to scatter every phonon. The conductivity in grains includes 0.33 W/(m K) of tunnelling, which was calculated again with the walls' scattering added to the modes' widths. The values by axis within one grain include tunnelling.", "Tunnelling isn't calculated again for the mean values without four-phonon scattering and with one isotope of each element, but is held at 0.33 W/(m K).", "By the fitted force constants, the lowest optical mode at Γ is 48 cm⁻¹, with 51% of its kinetic energy on Ba, 23% on O and 20% on As; and the lowest mode of the waves that double the cell, at q = (0, 1/2, 0), is 37 cm⁻¹, with 45% of its kinetic energy on Ba, 24% on O, 20% on As and 11% on V. Under 40 cm⁻¹ the fit can be off by tens of cm⁻¹, and can hide a weak instability. A mode can be low because its atoms are heavy, so these shares needn't show which atom is held most loosely.", "A separate calculation of its harmonic spectrum, by frozen waves, found no imaginary mode at its own wavevectors."]}, "run_times": {"this_property": ["Drawing of randomly displaced supercells: 6 s on 4 vCPUs (AMD EPYC).", "r²SCAN single point, 74 runs: from 9 s (180 atoms, 1 k-point) to 52 s (180 atoms, 4 k-points) on 16 vCPUs (AMD EPYC), summing to 30 min.", "r²SCAN DFPT permittivity and Born charges with their ground state (36 atoms, 24 k-points, further k-points of its own for the field's response): 4.2 min on 4 vCPUs (Intel Xeon).", "phono3py and FourPhonon, phonon Boltzmann transport with three-phonon scattering and randomly sampled four-phonon processes, after a fit of force constants to given forces (36 atoms, 175 three-phonon q-points): 14 min on 16 vCPUs (AMD EPYC).", "Together these used 12 vCPU-hours."]}}